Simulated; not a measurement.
{"formula": "Cd2GeSiP4", "space_group": "I-4", "property": "point defect", "of": {"defect": "As on Si's site"}, "method": {"name": "HSE06 supercell at one k-point, with the atoms held where r²SCAN left them after a search in PBEsol, and corrected for its size", "program": "VASP 6.6.1, with our DFT code for the band gap and the permittivities, and pydefect 0.10.1 for the correction", "known_error": "Twenty donors' levels were 0.13 eV from measured ones on average, but the eight deeper than 0.1 eV were 0.3 off and the worst 1.2."}, "notes": ["Charges from +1 to −1 were calculated, in a supercell of 48 atoms whose images lie 10.5 Å apart. There, at one mean-value k-point, away from Γ, VASP relaxed eleven defect structures with PBEsol, and then, with r²SCAN, the best at each charge that the defect held. A relaxation stops, often at its first step in the second functional, once it is predicted to gain under 4 meV more in the first or 8 meV in the second, and that gain is counted. One that runs out of steps may have up to 50 meV left. The size correction (after Kumagai and Oba) uses a static permittivity of 12.5 to 12.8 by axis.", "Only the nearest neighbours are listed, so longer bonds may be left out.", "The remaining notes are on the crystal's structure and ground state.", "The gap in r²SCAN is typically 20 to 30% too narrow, by our tests."], "caution": "Some of these results are doubtful; see the notes after them.", "values": {"host_band_gap_eV": 2.08, "stable_charges": [1, 0, -1], "transition_levels": [{"charges": "+1/0", "above_valence_band_eV": 1.52, "below_conduction_band_eV": 0.56}, {"charges": "0/-1", "above_valence_band_eV": 1.71, "below_conduction_band_eV": 0.37}]}, "structure": {"cell": {"a": 5.728, "c": 10.65}, "sites": [["Cd", "2a", 0, 0, 0], ["Cd", "2c", 0, 0.5, 0.25], ["Ge", "2b", 0, 0, 0.5], ["Si", "2d", 0, 0.5, 0.75], ["P", "8g", 0.2101, 0.2561, 0.628]], "relaxed_in": "r²SCAN", "starting_structure": "a calculated one from the Open Quantum Materials Database"}, "ground_state": {"method": "r²SCAN", "program": "our DFT code", "energy_above_hull_meV_per_atom": 0, "magnetic_order": "none"}, "notes_on_the_results": {"notes": ["VASP then ran HSE06 on three of the defect's structures and on the perfect cell, with the atoms held. Those are the states that were stable in r²SCAN or might become so, and the hybrid hasn't tested any other charge. The valence-band top is the perfect cell's highest level, moved by r²SCAN's step from its k-point to the true top, and the gap of 2.1 eV is HSE06's by our DFT code.", "As the Fermi level rises through the gap, the defect's charge goes from +1 to 0, then −1. (+1/0) lies 1.52 eV above the valence-band top and 0.56 eV below the conduction-band bottom. (0/−1) lies 1.71 eV above the valence-band top and 0.37 eV below the conduction-band bottom.", "Counting from the valence-band top, the study from r²SCAN's energies, in the same gap, has (+1/0) at 1.38 eV; (0/−1) at 1.65 eV.", "At a charge of +1, it has 4 P at 2.33 Å, where Si had 4 P at 2.26 Å. At a charge of 0, with one unpaired electron and 76% of the atoms' spin on four P and one As, it has 4 P at 2.40 Å, where Si had 4 P at 2.26 Å. At a charge of −1, it has 4 P at 2.38 to 2.51 Å, where Si had 4 P at 2.26 Å, and lies 0.3 Å off the site.", "The charge 0 is stable by only 0.09 eV, which is within this method's error, so it may not be stable at all."]}, "run_times": {"this_property": ["Our DFT code, r²SCAN single point (8 atoms, 4×4×4 k-mesh): 10 s on 4 vCPUs (AMD EPYC).", "Our DFT code, HSE06 single point with band energies (8 atoms, 4×4×4 k-mesh, bands at 1 k-point): 28 s on 16 vCPUs (AMD EPYC).", "Our DFT code, r²SCAN single point with band energies (8 atoms, 5×5×5 k-mesh, bands at 4 k-points): 7 s on 4 vCPUs (AMD EPYC).", "Our DFT code, r²SCAN DFPT Γ-point phonons, permittivity and Born charges with their ground state (8 atoms, 5×5×5 k-mesh, further k-points of its own for the field's response): 30 s on 16 vCPUs (AMD EPYC).", "pydefect, finite-size charge corrections, 16 runs: 2 s each on 4 vCPUs, summing to 32 s.", "Its runs, timed or not, include those on the perfect crystal, and the semilocal search for the defect's structures."]}}